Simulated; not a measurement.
{"formula": "RbTl2PaSe4", "space_group": "P2/m", "property": "refractive index and optical absorption", "method": {"name": "r²SCAN+rVV10 by independent particles, moved to HSE06's gap, without excitons, local fields, phonons or spin–orbit coupling", "program": "dft", "known_error": "In our tests on 54 crystals with direct gaps over 1.2 eV, it missed the refractive index measured below the gap by 3% on average, while Abbe numbers were about a quarter too high, and absorption near the edge was often only half the measured."}, "notes": ["If p, d or f levels of Tl and Pa form a band edge, spin–orbit coupling mixes them, which can brighten a weak or forbidden transition, though not one that parity forbids, and can shrink the spread between polarisations. r²SCAN+rVV10 misplaces the f levels of Pa, so the transitions from or to them are unreliable.", "The onsets share the error of HSE06's gap. In our three tests on gaps that end in an empty f level, HSE06 without spin–orbit coupling lay 0 to 1.1 eV above the measured optical gap.", "Coordinates of k are in the reciprocal axes of the conventional cell.", "The remaining notes are on the crystal's structure and ground state.", "Few compounds of Pa have been made, so a missing competing phase is likelier than usual.", "The ground state's two gaps alone don't show whether spin–orbit coupling has inverted the bands.", "Without spin–orbit coupling, a narrow gap in r²SCAN+rVV10 of a compound of Sb, Te, Hg or Tl can be too wide as well as too narrow.", "With spin–orbit coupling a gap in r²SCAN+rVV10 is usually too narrow, unless the bands are inverted, so it needn't be nearer the real one than the gap without."], "caution": "Some of these results are doubtful; see the notes after them.", "values": {"refractive_index_at_long_wavelengths": 2.63, "electronic_permittivity": 6.93, "refractive_index_at_589_nm": 3.08, "refractive_index_at_589_nm_by_polarisation": {"nearly perpendicular to the ab plane": 2.72, "along b": 3.03, "at 6° from a": 3.43}, "birefringence_at_long_wavelengths": 0.329, "birefringence_at_589_nm": 0.713, "abbe_number": null, "onset_of_direct_absorption_at_1_per_μm_eV": 2.09, "onset_above_band_gap_eV": 0.8, "onset_of_direct_absorption_at_10_per_μm_eV": 2.69, "direct_absorption_at_589_nm_per_μm": 1.3, "efficiency_of_an_ideal_solar_cell_0.5_μm_thick_by_direct_absorption_percent": 12.7}, "structure": {"cell": {"a": 7.872, "b": 4.309, "c": 7.996, "beta": 108.5}, "sites": [["Rb", "1a", 0, 0, 0], ["Tl", "1e", 0.5, 0.5, 0], ["Tl", "1g", 0.5, 0, 0.5], ["Pa", "1f", 0, 0.5, 0.5], ["Se", "2m", 0.2106, 0, 0.7022], ["Se", "2n", 0.2163, 0.5, 0.3006]], "relaxed_in": "r²SCAN+rVV10", "starting_structure": "a calculated one from the Alexandria database"}, "ground_state": {"method": "r²SCAN+rVV10", "program": "dft", "energy_above_hull_meV_per_atom": 40, "magnetic_order": "none"}, "notes_on_the_results": {"notes": ["Every transition is moved up by 0.73 eV, which makes the least direct gap 1.71 eV, as in HSE06. The band gap in HSE06 is 1.29 eV, and without phonons nothing is absorbed between the two.", "The transition across r²SCAN+rVV10's least direct gap, at the zone-boundary point k = (0.5, 0, 0), is forbidden or nearly so: its Kane energy 2|p|²/m is under 0.01 eV. The first transition at that point whose mean Kane energy is 1 eV or more lies 1.97 eV higher.", "Direct absorption that is under 1 per μm, but can still matter in a thick piece, begins at the least direct gap of 1.71 eV.", "Some polarisation reaches 1 per μm at 2.07 eV, and at 2.37 eV all of them do, a spread of 0.31 eV. The first polarisation lies along a and the last nearly perpendicular to the ab plane, 82° apart.", "Up to 9 eV, the mean ε₂, smoothed by 0.1 eV, has peaks of 4.3 at 2.9 eV, 11 at 4.6 eV and 10 at 5.1 eV.", "Light of 589 nm lies above the direct gap, so the index there is the real part of a complex one, which we haven't tested and which can change fast with the wavelength. The mean index rises by 0.2797 from 656 to 486 nm, for an Abbe number of 7.4, which doesn't count, since the crystal absorbs at or near those wavelengths.", "Sunlight (AM1.5G) offers 36.0 mA/cm² above the band gap of 1.29 eV, of which a film 500 nm thick on a mirror, with no reflection at its front, absorbs 14.2 by direct transitions. With only the radiative loss of a perfect absorber with that gap, a film's efficiency would be 12.7%. With so indirect a gap a real film also absorbs with a phonon's help, as silicon does, and could be far more efficient.", "Spin–orbit coupling, which is left out, narrows the least direct gap by 0.33 eV, and may move the onsets by as much. The absorption at 589 nm could then be much stronger. A solar cell's efficiency could be far from this one."]}, "run_times": {"this_property": ["HSE06 single point with band energies (8 atoms, 72 k-points, bands at 5 k-points): 3.3 min on 16 vCPUs (Intel Xeon).", "r²SCAN+rVV10 single point with independent-particle optics (8 atoms, 120 k-points, 60-point k-mesh for the optics, 113 bands, k·p interpolation between the k-points): 85 s on 4 vCPUs (Intel Xeon).", "r²SCAN+rVV10 single point with independent-particle optics (8 atoms, 120 k-points, 1 k-point for the optics, 26 empty bands): 52 s on 4 vCPUs (Intel Xeon).", "Together these used 62 vCPU-minutes."]}}